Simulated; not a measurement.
{"series": "Ions by the loss of SiH3 from In(SiH3)ₙ, in the gas", "what_changes": "the number of SiH3 ligands, n", "about": "These values are gathered from the members' own records, and the series may have further members that aren't given here. A pair of members is compared in the methods that have both. The methods disagree on it if two put it in opposite orders, each by more than any stated margin, and it's otherwise too close to tell if one is within that margin. Signs are counted likewise. A percentage is null where the mean size is within the margin. Agreement between methods doesn't show that they're right.", "quantities": [{"quantity": "the threshold at 0 K of dissociative attachment, with the electron on what is lost, in eV", "methods_and_checks": ["A threshold is the least energy that an electron has to bring for the parts at rest, with no barrier or resonance calculated, and a negative one means that the step gives out energy. Single points in PySCF, in a triple-zeta basis with diffuse functions (quadruple zeta for CCSD(T)), on ωB97X-D3(BJ) structures, with a shared spin–orbit shift and, unless the value is vertical, zero-point energy. A member may never have been made. Each ion has the lowest form that any start reached. Other isomers weren't searched for, and may lie lower. Thresholds of attachment aren't checked against measurements."], "members": [{"member": "e⁻ + In(SiH3) → In + SiH3⁻", "ωB97M-V": 0.62, "PBE0-D3(BJ)": 0.71, "r²SCAN-D4": 0.65, "B2GP-PLYP-D3(BJ)": 0.82, "CCSD(T)": 0.65}, {"member": "e⁻ + In(SiH3)2 → In(SiH3) + SiH3⁻", "ωB97M-V": -0.15, "PBE0-D3(BJ)": -0.02, "r²SCAN-D4": 0.03, "B2GP-PLYP-D3(BJ)": -0.01, "CCSD(T)": -0.19}, {"member": "e⁻ + In(SiH3)3 → In(SiH3)2 + SiH3⁻", "ωB97M-V": 1.19, "PBE0-D3(BJ)": 1.22, "r²SCAN-D4": 1.13, "B2GP-PLYP-D3(BJ)": 1.34, "CCSD(T)": 1.22}], "agreement": {"margin": 0.05, "all methods": {"on_each_member's_sign": {"agree": 2, "disagree": 0, "too_close_to_tell": 1}, "on_each_pair's_order": {"agree": 3, "disagree": 0}}, "PBE0-D3(BJ) against ωB97M-V": {"on_each_member's_sign": {"agree": 2, "disagree": 0, "too_close_to_tell": 1}, "on_each_pair's_order": {"agree": 3, "disagree": 0}, "mean_difference": 0.0833, "mean_absolute_difference_as_percent_of_the_mean_size": 12.8, "mean_absolute_difference_in_changes_between_members_as_percent_of_their_mean_size": 7.5}, "r²SCAN-D4 against ωB97M-V": {"on_each_member's_sign": {"agree": 2, "disagree": 0, "too_close_to_tell": 1}, "on_each_pair's_order": {"agree": 3, "disagree": 0}, "mean_difference": 0.05, "mean_absolute_difference_as_percent_of_the_mean_size": 13.8, "mean_absolute_difference_in_changes_between_members_as_percent_of_their_mean_size": 17.9}, "B2GP-PLYP-D3(BJ) against ωB97M-V": {"on_each_member's_sign": {"agree": 2, "disagree": 0, "too_close_to_tell": 1}, "on_each_pair's_order": {"agree": 3, "disagree": 0}, "mean_difference": 0.163, "mean_absolute_difference_as_percent_of_the_mean_size": 25.0, "mean_absolute_difference_in_changes_between_members_as_percent_of_their_mean_size": 4.5}, "CCSD(T) against ωB97M-V": {"on_each_member's_sign": {"agree": 3, "disagree": 0}, "on_each_pair's_order": {"agree": 3, "disagree": 0}, "mean_difference": 0.00667, "mean_absolute_difference_as_percent_of_the_mean_size": 5.1, "mean_absolute_difference_in_changes_between_members_as_percent_of_their_mean_size": 5.2}}}, {"quantity": "the threshold at 0 K of dissociative ionisation, in eV", "methods_and_checks": ["A threshold is the least energy that an electron has to bring for the parts at rest, with no barrier or resonance calculated, and a negative one means that the step gives out energy. Single points in PySCF, in a triple-zeta basis with diffuse functions (quadruple zeta for CCSD(T)), on ωB97X-D3(BJ) structures, with a shared spin–orbit shift and, unless the value is vertical, zero-point energy. A member may never have been made. Each ion has the lowest form that any start reached. Other isomers weren't searched for, and may lie lower. The check that follows covers only the members that are marked as within it. On 16 measured thresholds of dissociative ionisation (of halomethanes, three hydrides and three carbonyls), ωB97M-V is off by a mean of 0.25 eV (2.1%), which passes the limit of 3% that was set beforehand, as do its trends."], "members": [{"member": "e⁻ + In(SiH3) → In⁺ + SiH3 + 2 e⁻", "ωB97M-V": 7.83, "PBE0-D3(BJ)": 7.85, "r²SCAN-D4": 7.83, "B2GP-PLYP-D3(BJ)": 7.8, "CCSD(T)": 7.77}, {"member": "e⁻ + In(SiH3)2 → In(SiH3)⁺ + SiH3 + 2 e⁻", "ωB97M-V": 8.47, "PBE0-D3(BJ)": 8.39, "r²SCAN-D4": 8.38, "B2GP-PLYP-D3(BJ)": 8.31, "CCSD(T)": 8.37}, {"member": "e⁻ + In(SiH3)3 → In(SiH3)2⁺ + SiH3 + 2 e⁻", "ωB97M-V": 8.65, "PBE0-D3(BJ)": 8.59, "r²SCAN-D4": 8.55, "B2GP-PLYP-D3(BJ)": 8.53, "CCSD(T)": 8.62}], "agreement": {"margin": 0.05, "all methods": {"on_each_member's_sign": {"agree": 3, "disagree": 0}, "on_each_pair's_order": {"agree": 3, "disagree": 0}}, "PBE0-D3(BJ) against ωB97M-V": {"on_each_member's_sign": {"agree": 3, "disagree": 0}, "on_each_pair's_order": {"agree": 3, "disagree": 0}, "mean_difference": -0.04, "mean_absolute_difference_as_percent_of_the_mean_size": 0.6, "mean_absolute_difference_in_changes_between_members_as_percent_of_their_mean_size": 12.2}, "r²SCAN-D4 against ωB97M-V": {"on_each_member's_sign": {"agree": 3, "disagree": 0}, "on_each_pair's_order": {"agree": 3, "disagree": 0}, "mean_difference": -0.0633, "mean_absolute_difference_as_percent_of_the_mean_size": 0.8, "mean_absolute_difference_in_changes_between_members_as_percent_of_their_mean_size": 12.2}, "B2GP-PLYP-D3(BJ) against ωB97M-V": {"on_each_member's_sign": {"agree": 3, "disagree": 0}, "on_each_pair's_order": {"agree": 3, "disagree": 0}, "mean_difference": -0.103, "mean_absolute_difference_as_percent_of_the_mean_size": 1.2, "mean_absolute_difference_in_changes_between_members_as_percent_of_their_mean_size": 15.9}, "CCSD(T) against ωB97M-V": {"on_each_member's_sign": {"agree": 3, "disagree": 0}, "on_each_pair's_order": {"agree": 3, "disagree": 0}, "mean_difference": -0.0633, "mean_absolute_difference_as_percent_of_the_mean_size": 0.8, "mean_absolute_difference_in_changes_between_members_as_percent_of_their_mean_size": 8.5}}}, {"quantity": "the threshold at 0 K of dissociative attachment, with the electron on what remains, in eV", "methods_and_checks": ["A threshold is the least energy that an electron has to bring for the parts at rest, with no barrier or resonance calculated, and a negative one means that the step gives out energy. Single points in PySCF, in a triple-zeta basis with diffuse functions (quadruple zeta for CCSD(T)), on ωB97X-D3(BJ) structures, with a shared spin–orbit shift and, unless the value is vertical, zero-point energy. A member may never have been made. Each ion has the lowest form that any start reached. Other isomers weren't searched for, and may lie lower. Thresholds of attachment aren't checked against measurements."], "members": [{"member": "e⁻ + In(SiH3) → In⁻ + SiH3", "note": "One determinant may give only part of the spin–orbit lowering of the free In⁻, so thresholds that produce it may be too high.", "ωB97M-V": 1.83, "PBE0-D3(BJ)": 1.65, "r²SCAN-D4": 1.47, "B2GP-PLYP-D3(BJ)": 1.84, "CCSD(T)": 1.72}, {"member": "e⁻ + In(SiH3)2 → In(SiH3)⁻ + SiH3", "ωB97M-V": 0.59, "PBE0-D3(BJ)": 0.51, "r²SCAN-D4": 0.41, "B2GP-PLYP-D3(BJ)": 0.57, "CCSD(T)": 0.45}, {"member": "e⁻ + In(SiH3)3 → In(SiH3)2⁻ + SiH3", "ωB97M-V": 0.65, "PBE0-D3(BJ)": 0.58, "r²SCAN-D4": 0.46, "B2GP-PLYP-D3(BJ)": 0.64, "CCSD(T)": 0.54}], "agreement": {"margin": 0.05, "all methods": {"on_each_member's_sign": {"agree": 3, "disagree": 0}, "on_each_pair's_order": {"agree": 2, "disagree": 0, "too_close_to_tell": 1}}, "PBE0-D3(BJ) against ωB97M-V": {"on_each_member's_sign": {"agree": 3, "disagree": 0}, "on_each_pair's_order": {"agree": 3, "disagree": 0}, "mean_difference": -0.11, "mean_absolute_difference_as_percent_of_the_mean_size": 10.7, "mean_absolute_difference_in_changes_between_members_as_percent_of_their_mean_size": 8.9}, "r²SCAN-D4 against ωB97M-V": {"on_each_member's_sign": {"agree": 3, "disagree": 0}, "on_each_pair's_order": {"agree": 2, "disagree": 0, "too_close_to_tell": 1}, "mean_difference": -0.243, "mean_absolute_difference_as_percent_of_the_mean_size": 23.8, "mean_absolute_difference_in_changes_between_members_as_percent_of_their_mean_size": 14.5}, "B2GP-PLYP-D3(BJ) against ωB97M-V": {"on_each_member's_sign": {"agree": 3, "disagree": 0}, "on_each_pair's_order": {"agree": 3, "disagree": 0}, "mean_difference": -0.00667, "mean_absolute_difference_as_percent_of_the_mean_size": 1.3, "mean_absolute_difference_in_changes_between_members_as_percent_of_their_mean_size": 2.4}, "CCSD(T) against ωB97M-V": {"on_each_member's_sign": {"agree": 3, "disagree": 0}, "on_each_pair's_order": {"agree": 3, "disagree": 0}, "mean_difference": -0.12, "mean_absolute_difference_as_percent_of_the_mean_size": 11.7, "mean_absolute_difference_in_changes_between_members_as_percent_of_their_mean_size": 2.4}}}]}